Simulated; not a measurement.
{"formula": "RbH2PO2", "space_group": "Pnma", "property": "effective masses", "method": {"name": "r²SCAN without spin–orbit coupling or phonons, as the bare bands' conductivity masses, averaged over each edge's carriers at 300 K", "program": "The DFT code and BoltzTraP2 26.3.1", "known_error": "We have no test on bands as narrow as its holes', whose masses depend strongly on the functional, and whose real carriers often hop as small polarons, while in our tests the electrons' masses of 12 semiconductors were 8% off HSE06's."}, "notes": ["A carrier's mass is the harmonic mean over directions.", "The distance to the next band is the least at one k-point, among the states within 0.1 eV of the edge.", "Coordinates of k are in the reciprocal axes of the conventional cell.", "The remaining notes are on the crystal's structure and ground state.", "The gap in r²SCAN is typically 20 to 30% too narrow, by our tests."], "structure": {"cell": {"a": 7.887, "b": 6.444, "c": 7.528}, "sites": [["Rb", "4c", 0.1293, 0.25, 0.1394], ["H", "4c", -0.0177, 0.25, 0.5547], ["H", "4c", 0.2613, 0.25, 0.5509], ["P", "4c", 0.1232, 0.25, 0.6725], ["O", "8d", 0.1251, 0.0492, 0.7746]], "relaxed_in": "r²SCAN", "starting_structure": "a measured one from the Crystallography Open Database"}, "values": {"electron_mass_mₑ": 1.2, "electron_masses_by_direction_mₑ": {"along a": 0.6, "along b": 1.8, "along c": 3.0}, "electron_density_of_states_mass_mₑ": 2.3, "effective_density_of_conduction_states_at_300_K_per_cm3": 8.5e+19, "conduction_bottom_at": "near k = (0, 0, 0.36)", "distance_to_the_next_conduction_band_eV": 0.0, "hole_mass_mₑ": 6.5, "hole_masses_by_direction_mₑ": {"along a": 2.9, "along b": 13, "along c": 22}, "hole_density_of_states_mass_mₑ": 13, "effective_density_of_valence_states_at_300_K_per_cm3": 1.2e+21, "valence_top_at": "zone-boundary point k = (0, 0.5, 0.5)", "distance_to_the_next_valence_band_eV": 0.0}, "ground_state": {"method": "r²SCAN", "program": "dft", "energy_above_hull_meV_per_atom": 37, "magnetic_order": "none"}, "notes_on_the_results": {"notes": ["Two bands meet at the valence top."]}, "run_times": {"this_property": ["r²SCAN single point with band energies, 6 runs (24 atoms, 36 k-points): from 8 s (bands at 39 k-points) to 18 s (bands at 320 k-points) on 16 vCPUs (AMD EPYC), summing to 76 s.", "r²SCAN single point with band energies (24 atoms, 36 k-points, bands at 1 k-point): 9 s on 4 vCPUs (AMD EPYC).", "BoltzTraP2, band interpolation and Boltzmann transport (24 atoms, 10 bands, 506 irreducible k-points): 16 s on 4 vCPUs (AMD EPYC).", "Together these used 22 vCPU-minutes."]}}